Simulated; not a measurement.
{"formula": "MnFe2F8", "space_group": "I-42m", "property": "refractive index and optical absorption", "method": {"name": "r²SCAN+U by independent particles, moved to HSE06's gap, without excitons, local fields, phonons or spin–orbit coupling", "program": "dft", "known_error": "We have no test on magnets, and in our tests on 54 other crystals with direct gaps over 1.2 eV, it missed the refractive index measured below the gap by 3% on average."}, "notes": ["In a magnet one shift for all transitions is crude, and those within an ion's own shell, which colour many such crystals, are missing.", "The onsets share the error of HSE06's gap. In our tests on 44 magnetic insulators of 3d metals, HSE06 missed the measured gap, mostly an edge of absorption, by 0.7 eV on average, and was usually too wide.", "The remaining notes are on the crystal's structure and ground state.", "In our tests on five chlorides and bromides, the gap in r²SCAN with a U was up to 1.5 eV too narrow. We have tested no fluoride, whose gap may be several eV too narrow.", "r²SCAN+U can choose the wrong magnetic order, or give one to a crystal that really has none."], "caution": "Some of these results are doubtful; see the notes after them.", "values": {"refractive_index_at_long_wavelengths": 1.67, "electronic_permittivity": 2.8, "refractive_index_at_589_nm": 1.72, "refractive_index_at_589_nm_by_polarisation": {"across c": 1.73, "along c": 1.69}, "birefringence_at_long_wavelengths": 0.032, "birefringence_at_589_nm": 0.039, "abbe_number": 19, "onset_of_direct_absorption_at_1_per_μm_eV": 3.49, "onset_above_band_gap_eV": 0.01, "onset_of_direct_absorption_at_10_per_μm_eV": 3.96, "direct_absorption_at_589_nm_per_μm": 0, "efficiency_of_an_ideal_solar_cell_0.5_μm_thick_by_direct_absorption_percent": 0.7}, "structure": {"cell": {"a": 4.698, "c": 11.343}, "sites": [["Mn", "2a", 0, 0, 0], ["Fe", "4e", 0, 0, 0.3206], ["F", "8i", 0.2042, 0.2042, 0.1896], ["F", "8i", 0.2171, 0.2171, 0.427]], "relaxed_in": "r²SCAN+U (U = 1.7 eV on Mn and 2.5 eV on Fe)", "starting_structure": "a calculated one from the Open Quantum Materials Database"}, "ground_state": {"method": "r²SCAN+U", "program": "dft", "energy_above_hull_meV_per_atom": 31, "magnetic_order": "antiferromagnetic"}, "notes_on_the_results": {"notes": ["Every transition is moved up by 1.02 eV, which makes the least direct gap 3.48 eV, as in HSE06. That is also its band gap.", "The transition across r²SCAN+U's least direct gap is weak: its Kane energy 2|p|²/m is 0.03 eV, as a mean over polarisations (0.04 across c and 0.00 along c). That is summed over the 2 transitions within about 0.03 eV of the lowest. No transition at that point up to 3.0 eV higher has a mean Kane energy of 1 eV.", "Some polarisation reaches 1 per μm at 3.48 eV, but from 3.67 to 3.90 eV none does, and only at 3.94 eV do they all. By axis, it is first reached at 3.48 eV across c and 3.94 eV along c. In between, the strongest absorption falls back to 0.00 per μm, at 3.82 eV.", "Up to 10 eV, the mean ε₂, smoothed by 0.1 eV, has peaks of 3.3 at 4.5 eV, 1.9 at 6.3 eV, 1.5 at 8.7 eV and 2.1 at 9.5 eV.", "A weaker band lies below the main absorption, and the onset at 1 per μm may be either's.", "The remaining notes are on the crystal's structure and ground state.", "The crystal's relaxation began in space group I-4 with 11 atoms in the primitive cell, and ended within 0.03 Å of the higher symmetry of space group I-42m."]}, "run_times": {"this_property": ["HSE06 single point with band energies (22 atoms, 36 k-points, bands at 5 k-points, spin-polarised): 60 s on 16 vCPUs (AMD EPYC).", "r²SCAN+U single point with independent-particle optics (22 atoms, 144 k-points, 191 bands, k·p interpolation between the k-points, spin-polarised): 66 s on 16 vCPUs (AMD EPYC).", "r²SCAN+U single point with independent-particle optics (22 atoms, 144 k-points, 1 k-point for the optics, 60 empty bands, spin-polarised): 30 s on 16 vCPUs (AMD EPYC).", "Together these used 42 vCPU-minutes."]}}